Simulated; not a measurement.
{"formula": "Na4Sc3CrSe8", "space_group": "R-3m", "property": "electric field gradients and quadrupole couplings", "method": {"name": "r²SCAN", "program": "dft", "known_error": "In our tests on 74 crystals, none a known magnet or with a U, 83 quadrupole couplings lay typically 10% from the measured ones, but small ones can be far off, and in four salts with nearly degenerate d orbitals Fe's Mössbauer splittings were mostly 1.6 to 3 times too large."}, "notes": ["The gradients are for atoms at rest. Vzz is the tensor's principal value of largest size. A coupling is the size of eQVzz/h, for the isotope's tabulated quadrupole moment Q (Stone, IAEA, INDC(NDS)-0833, 2021). A site's number counts its element's sites in the structure's order.", "The gradients are those of the magnetic state, whose order, uneven filling of the orbitals or slight distortion can give a site a gradient or an asymmetry that the structure's symmetry forbids. Where it makes a site's atoms differ, the largest is given. An NQR line leaves out the hyperfine field of that order, which would split it.", "The remaining notes are on the crystal's structure and ground state.", "r²SCAN can choose the wrong magnetic order, or give one to a crystal that really has none."], "caution": "The crystal's structure or ground state is in some doubt; see the notes after the results.", "values": {"sites": {"Na1": {"Vzz_1e21_V_per_m2": -0.196, "asymmetry": 0.01, "Vzz_axis": "along c", "isotope": "23Na", "quadrupole_coupling_size_MHz": 0.492, "highest_NQR_line_MHz": 0.246}, "Na2": {"Vzz_1e21_V_per_m2": -0.31, "asymmetry": 0.29, "Vzz_axis": "at 45° to its shortest bond (to Se)", "isotope": "23Na", "quadrupole_coupling_size_MHz": 0.788, "highest_NQR_line_MHz": 0.4}, "Sc": {"Vzz_1e21_V_per_m2": 0.55, "asymmetry": 0.15, "isotope": "45Sc", "quadrupole_coupling_size_MHz": 2.91, "highest_NQR_line_MHz": 0.621}, "Cr": {"Vzz_1e21_V_per_m2": -0.48, "asymmetry": 0.02, "isotope": "53Cr", "quadrupole_coupling_size_MHz": 1.74, "highest_NQR_line_MHz": 0.868}, "Se1": {"Vzz_1e21_V_per_m2": 0.3, "asymmetry": 0.01}, "Se2": {"Vzz_1e21_V_per_m2": 11.1, "asymmetry": 0.01}}}, "structure": {"cell": {"a": 7.767, "c": 20.613}, "sites": [["Na", "3a", 0, 0, 0], ["Na", "9e", 0.5, 0, 0], ["Sc", "9d", 0.5, 0, 0.5], ["Cr", "3b", 0, 0, 0.5], ["Se", "6c", 0, 0, 0.2402], ["Se", "18h", 0.161, 0.839, 0.5715]], "relaxed_in": "r²SCAN", "starting_structure": "a calculated one from the Alexandria database"}, "ground_state": {"method": "r²SCAN", "program": "dft", "energy_above_hull_meV_per_atom": 17, "magnetic_order": "antiferromagnetic"}, "notes_on_the_results": {"notes": ["The remaining notes are on the crystal's structure and ground state.", "Without a U, the gap in r²SCAN of a compound with moments on an open d shell can be several times too narrow."]}, "run_times": {"this_property": ["r²SCAN single point with electric field gradients (32 atoms, 64 k-points, spin-polarised): 85 s on 16 vCPUs (Intel Xeon)."]}}